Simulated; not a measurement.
{"formula": "Sr4Pt", "space_group": "Cmce", "property": "orbital make-up of the electronic states", "method": {"name": "r²SCAN+rVV10, with Löwdin's projections of the states", "program": "our DFT code", "known_error": "In our tests on 61 crystals, our DFT code and VASP agreed within 0.05 eV on a centre and 1 point on a share nine times in ten, but another choice of orbitals often changes a share by 10 to 60% of itself, and typically moves a centre by 0.1 eV, or by 0.3 for an early metal's d and 0.7 for a metal's p."}, "notes": ["Our DFT code projects the states on free atoms' orbitals, made orthogonal by Löwdin's method, and our own script averages over energy, so counts and shares are approximate.", "A shell's centre is the mean energy of the middle 80% of its filled states, over all its element's atoms, and its marks are the means around their 10% and 90% points. Its count includes its share of the bonds, so a formally empty shell has one too.", "Energies are from the Fermi level, and states are counted down to −12 eV. A shell may have gaps between its marks, so its centre is a mean and needn't be a level. Weight in a distant band can pull a mark far out, and the centre too.", "Densities of states are of both spins, and are converged to about 5%, except beside narrow peaks and in dips. Those at the Fermi level are averaged over about 0.1 eV, so beside a steep edge they take in its tail.", "The rest of the states lies in shells that aren't named, such as most elements' outer s, or in no orbital, as between the atoms. Most metals' empty p shells aren't projected on, so their neighbours' counts and shares take in part of that weight.", "The empty d shell of Sr is projected on for the shares, and not for the counts.", "The d shell of Sr is wide enough to take in part of the neighbours' states, so its weight at the Fermi level can be too high.", "These states are calculated without spin–orbit coupling, which would split Pt 5d."], "structure": {"cell": {"a": 8.503, "b": 14.991, "c": 7.077}, "sites": [["Sr", "8e", 0.25, 0.0782, 0.25], ["Sr", "8f", 0, 0.1648, 0.7724], ["Pt", "4a", 0, 0, 0]], "relaxed_in": "r²SCAN+rVV10", "starting_structure": "a calculated one from the Alexandria database"}, "values": {"filled_shells": {"Pt 5d": {"electrons_per_atom": 9.6, "centre_eV": -3.11, "lower_mark_eV": -3.2, "upper_mark_eV": -2.9}}, "states_at_the_fermi_level_per_eV_per_atom": 0.64, "mean_states_per_eV_per_atom_in_ranges_from_the_fermi_level": {"−1.5 to 0 eV": 0.57, "−0.3 to 0 eV": 0.47, "0 to 0.3 eV": 0.73, "0 to 1.5 eV": 1.16}, "shares_at_the_fermi_level_percent": {"Sr 4d": 69, "Pt 5d": 1, "the rest": 30}, "states_at_the_fermi_level_per_eV_per_atom_of_its_element": {"Sr 4d": 0.55, "Pt 5d": 0.037}}, "ground_state": {"method": "r²SCAN+rVV10", "program": "our DFT code", "energy_above_hull_meV_per_atom": 1, "magnetic_order": "none"}, "notes_on_the_results": {"notes": ["Within 1.5 eV of the Fermi level the density of states, per eV and atom and averaged over about 0.1 eV, is highest (1.41) at +0.90 eV. Within 1.5 eV of the Fermi level it is lowest (0.33) at the lower end of that range."]}, "run_times": {"this_property": ["Our DFT code, r²SCAN+rVV10 single point with density of states, 2 runs (10 atoms, 5×5×5 k-mesh, 810-point k-mesh for the density of states): 33 to 38 s each on 16 vCPUs (AMD EPYC).", "Of these, the runs added for the analysis of the shells (methods run: r²SCAN+rVV10) used 8.8 vCPU-minutes.", "Of these, the runs added for the analysis of the Fermi level (methods run: r²SCAN+rVV10) used 10 vCPU-minutes.", "A calculation may also rest on runs that weren't added for it."]}}